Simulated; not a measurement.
{"formula": "Y3RuIn3Ge2", "space_group": "P-62m", "property": "electric field gradients and quadrupole couplings", "method": {"name": "r²SCAN", "program": "dft", "known_error": "In our tests on 74 crystals, 83 quadrupole couplings of various elements lay typically 10% from the measured ones, and within 25% four times in five, though small ones can be far off."}, "notes": ["The gradients are for atoms at rest. Vzz is the tensor's principal value of largest size. A coupling is the size of eQVzz/h, for the isotope's tabulated quadrupole moment Q (Stone, IAEA, INDC(NDS)-0833, 2021).", "Spin–orbit coupling is left out, which can move the gradients at and beside In. In our tests it moved some heavy elements' by next to nothing, and Bi's in Bi₂Se₃ by over half."], "caution": "Some of these results are doubtful; see the notes after them.", "structure": {"cell": {"a": 7.3, "c": 4.313}, "sites": [["Y", "3f", 0.4069, 0, 0], ["Ru", "1a", 0, 0, 0], ["In", "3g", 0.7593, 0, 0.5], ["Ge", "2d", "1/3", "2/3", 0.5]], "relaxed_in": "r²SCAN", "starting_structure": "a calculated one from the Alexandria database"}, "values": {"sites": {"Y": {"Vzz_1e21_V_per_m2": -3.17, "asymmetry": 0.94}, "Ru": {"Vzz_1e21_V_per_m2": 4.95, "asymmetry": 0.0, "isotope": "101Ru", "quadrupole_coupling_size_MHz": 55.0, "highest_NQR_line_MHz": 16.5}, "In": {"Vzz_1e21_V_per_m2": -18.9, "asymmetry": 0.32, "Vzz_axis": "along c", "isotope": "115In", "quadrupole_coupling_size_MHz": 353, "highest_NQR_line_MHz": 58.4}, "Ge": {"Vzz_1e21_V_per_m2": -7.76, "asymmetry": 0.0, "isotope": "73Ge", "quadrupole_coupling_size_MHz": 36.8, "highest_NQR_line_MHz": 6.13}}}, "ground_state": {"method": "r²SCAN", "program": "dft", "energy_above_hull_meV_per_atom": 0, "magnetic_order": "none"}, "notes_on_the_results": {"notes": ["By Löwdin's projections, In's p orbital along the axis of Vzz holds 0.93 electrons, and the two across it 0.64 each on average. These counts move charge from anions to cations, so they compare only between sites with like neighbours, and to about 0.03 electron. In our tests such counts followed large changes of a gradient, but not always those of about 10%.", "At Y, Ru and Ge, a coarser mesh of k-points may change the gradient by up to a quarter, or by 0.04 × 10²¹ V/m² where it is small.", "Where the asymmetry is near 1, Vzz's sign and axis say little."]}, "run_times": {"this_property": ["r²SCAN single point with electric field gradients (9 atoms, 2,299 k-points): 20 s on 16 vCPUs (AMD EPYC).", "r²SCAN single point with electric field gradients (9 atoms, 1,215 k-points): 36 s on 4 vCPUs (AMD EPYC).", "r²SCAN single point (9 atoms, 588 k-points): 28 s on 4 vCPUs (AMD EPYC).", "Together these used 9.6 vCPU-minutes."]}}